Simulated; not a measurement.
{"formula": "Sb4O5F2", "space_group": "P2_1/c", "property": "one free layer's structure and bands, and the energy to peel it off the crystal", "method": {"name": "r²SCAN+rVV10, with HSE06 for the gap that is marked so", "program": "dft", "known_error": "In our tests its exfoliation energies lay within the wide scatter of measurements for three crystals and 35% under the one measurement for a fourth, the gaps of 11 monolayers were on average a fifth narrower than tunnelling spectra give on a substrate (which itself narrows them), and the ionisation energies of three dichalcogenides were within 0.15 eV of the usual values on a substrate, so that with the narrow gaps their affinities came out 0.4 to 0.6 eV too large, while wide-gap BN's ionisation energy was 1.5 eV too small. Those tests were all without HSE06."}, "notes": ["X lies along the layer's a, and Y along its b.", "The layer's other figures leave out spin–orbit coupling.", "The layer was relaxed with about 14 Å of vacuum between its images, keeping its symmetry, and wasn't tested for distortions or unstable vibrations. Its cell is converged to about 0.3% by its stress, with any steps made between relaxations in fixed cells.", "The space group and the ground state are the bulk crystal's, as are the sizes of the errors in the later notes, though their warnings about the method hold for the layer too.", "The remaining notes are on the crystal's structure and ground state.", "The gap in r²SCAN+rVV10 is typically 20 to 30% too narrow, by our tests."], "caution": "Some of these results are doubtful; see the notes after them.", "structure": {"free_layer": {"layer_group_in_its_standard_setting": "p2_1/b11", "cell": {"a": 5.161, "b": 13.211, "gamma": 90.0}, "columns": ["element", "x", "y", "height_Å"], "atoms": [["Sb", 0.5781, 0.2869, -1.456], ["Sb", 0.9219, 0.7869, -1.456], ["Sb", 0.2261, 0.0521, -1.091], ["Sb", 0.2739, 0.5521, -1.091], ["Sb", 0.7261, 0.4479, 1.091], ["Sb", 0.7739, 0.9479, 1.091], ["Sb", 0.0781, 0.2131, 1.456], ["Sb", 0.4219, 0.7131, 1.456], ["O", 0.1684, 0.7005, -0.5], ["O", 0.3316, 0.2005, -0.5], ["O", 0.0083, 0.9134, -0.447], ["O", 0.4917, 0.4134, -0.447], ["O", 0.0, 0.5, 0.0], ["O", 0.5, 0.0, 0.0], ["O", 0.5083, 0.5866, 0.447], ["O", 0.9917, 0.0866, 0.447], ["O", 0.6684, 0.7995, 0.5], ["O", 0.8316, 0.2995, 0.5], ["F", 0.2062, 0.8374, -2.598], ["F", 0.2938, 0.3374, -2.598], ["F", 0.7062, 0.6626, 2.598], ["F", 0.7938, 0.1626, 2.598]], "relaxed_in": "r²SCAN+rVV10"}, "bulk_crystal": {"cell": {"a": 5.739, "b": 5.067, "c": 13.383, "beta": 95.21}, "sites": [["Sb", "4e", 0.1976, 0.2244, 0.5555], ["Sb", "4e", 0.2431, 0.5843, 0.7981], ["O", "2a", 0, 0, 0], ["O", "4e", 0.0706, 0.0157, 0.4164], ["O", "4e", 0.0987, 0.1795, 0.2051], ["F", "4e", 0.457, 0.212, 0.3616]], "relaxed_in": "r²SCAN+rVV10", "starting_structure": "a calculated one from the Materials Project"}}, "values": {"exfoliation_energy_meV_per_Å2": 23.0, "exfoliation_energy_meV_per_atom": 71, "layer_band_gap_eV": 3.83, "layer_gap_is_direct": false, "layer_least_direct_gap_eV": 4.08, "layer_valence_top_at": "Γ", "layer_conduction_bottom_at": "X", "layer_band_gap_hse06_eV": 4.55, "layer_band_gap_with_spin_orbit_eV": 3.81, "layer_ionisation_energy_eV": 6.72, "layer_electron_affinity_eV": 2.89, "layer_magnetic_order": "none", "layer_thickness_between_outermost_nuclei_Å": 5.2, "layer_strain_when_freed_percent": {"least": -1.3, "greatest": 1.8}, "layer_spacing_in_the_crystal_Å": 5.72, "shortest_contact_between_layers_Å": 3.04}, "ground_state": {"method": "r²SCAN+rVV10", "program": "dft", "energy_above_hull_meV_per_atom": 45, "magnetic_order": "none"}, "notes_on_the_results": {"notes": ["Where the edges lie is less sure than the gap, since other valleys may come close.", "In HSE06, by the DFT code, at the same positions and without spin–orbit coupling, the layer's gap is 4.55 eV, indirect by 0.26 eV. The crystal's gap in HSE06 is 3.86 eV.", "In the DFT code's r²SCAN+rVV10, the layer's gap is 3.81 eV with spin–orbit coupling and 3.83 eV without.", "The shortest contact between the crystal's layers is Sb–F, which may be partly a chemical bond, unlike those in the van der Waals crystals of our tests.", "The remaining notes are on the crystal's structure and ground state.", "Another structure of this formula, one from the Materials Project in space group Pnma, whose strongest bonds, judged by their lengths, form chains, lies 16 meV per atom below the crystal."]}, "run_times": {"this_property": ["r²SCAN+rVV10 single point, 6 runs (22 atoms, 50 k-points): 7 to 12 s each on 16 vCPUs (AMD EPYC), summing to 52 s.", "r²SCAN+rVV10 single point, 3 runs (22 atoms, cell with vacuum): from 22 s (6 k-points) to 34 s (10 k-points) on 4 vCPUs (AMD EPYC), summing to 81 s.", "r²SCAN+rVV10 relaxation in a fixed cell, 4 runs (22 atoms, 10 k-points, cell with vacuum): from 17 s (6 steps) to 26 s (9 steps) on 16 vCPUs (AMD EPYC), summing to 87 s.", "r²SCAN+rVV10 single point with band energies, 4 runs (22 atoms, cell with vacuum): from 23 s (10 k-points, bands at 43 k-points) to 28 s (8 k-points, bands at 31 k-points) on 16 vCPUs (AMD EPYC), summing to 1.7 min.", "HSE06 single point with band energies (22 atoms, 4 k-points, bands at 2 k-points, cell with vacuum): 32 s on 32 vCPUs (AMD EPYC).", "HSE06 single point with band energies (22 atoms, 18 k-points, bands at 3 k-points): 22 s on 16 vCPUs (AMD EPYC).", "r²SCAN+rVV10+SOC single point with band energies (22 atoms, 6 k-points, bands at 14 k-points, cell with vacuum): 44 s on 16 vCPUs (AMD EPYC).", "Together these used 1.7 vCPU-hours."]}}